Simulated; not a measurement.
{"reaction": "[Fe(H₂O)₆]²⁺ + NH₂OH ⇌ [Fe(NH₂OH)(H₂O)₅]²⁺ + H₂O", "what": "Binding of NH₂OH, to give Fe(II) with 1 × hydroxylamine, at a net charge of +2", "ligand": {"name": "hydroxylamine", "as_a_neutral_molecule": "NH₂OH", "SMILES_without_its_movable_protons,_and_with_its_donors_numbered": "[NH2:1][O-:2]"}, "about": "An equilibrium in water at 25 °C and infinite dilution, of the sort that decides what wet etches, cleans and polishes dissolve and keep in solution. A complex here has one central atom, and is given in its lowest form found, with whatever number of bound waters that has. Ions and ligands are crossed to fill series, so many of these species would really precipitate, polymerise or react further, or form too slowly to be seen, and none of that is considered.", "series": ["Binding of NH₂OH, to give M(II) with 1 × hydroxylamine, at a net charge of +2", "Binding of L, with a charge of 0, to give Fe(II) with 1 × L, at a net charge of +2", "Binding of NH₂OH, to give Fe(II) with n × hydroxylamine, at a net charge of +2"], "method": {"solvent": "There are two models of the water, both inside a continuum. The fuller one gives each solute 12 explicit outer waters, beyond any that are bound to its centre. The other has no outer waters. The continuum has no hydrogen bonds, and hydrates small or highly charged ions too weakly, so without outer waters a reaction that neutralises charge is often too favourable by many powers of ten.", "structures": "The learned potential OrbMol-v2, with a cheap continuum and corrections from DFT, searched the number of bound waters, the donors, the protons' places, the shape and the conformation. The lowest forms were then relaxed in B3LYP-D4 by PySCF, in C-PCM water with SMD's radii, with def2-SVP on H to F, def2-TZVP on heavier atoms (less the main groups' f functions), and diffuse functions on N, chalcogens and halogens. They were ranked by their free energy in ωB97M-V, the main method, less 8 kJ/mol for each bound water, which is our estimate of its gain from outer waters. The lowest was given outer waters, as were any close second and any likely form with one or two more bound waters, which may last only among outer ones. The lowest of those was then taken, by that method and the potential's vibrations, or by DFT's own where those were in doubt. It's used in every method. The model with no outer waters uses the form from which that cluster was begun, which needn't be its own lowest. Except under its clusters, a species is described below as it is with no outer waters.", "outer_waters": "The learned potential searched about 250 arrangements of the outer waters on that form, and B3LYP-D4 relaxed the whole of the likeliest cluster in which the solute keeps its protons and ligands. Its vibrations are from one-sided differences of DFT's forces, less the potential's estimate of their anharmonic error. A solute X has the chemical potential of X(H₂O)₁₂, less that of (H₂O)₁₂ at a twelfth of the liquid's concentration. One minimum so stands for the liquid's many arrangements. Bound waters may come off as it relaxes, which leaves more than 12 outer ones, and those further ones are subtracted at water's own chemical potential. The solute's conformation isn't searched again among the waters, so it may keep an inner hydrogen bond that they would really open. A free ligand, or an ion with only water's ligands, usually has the mean of two or three independent searches. Any CCSD(T) value with outer waters is ωB97M-V's, plus what CCSD(T) changes in the reaction without them, in which each proton is for this counted as H₃O⁺ less H₂O. There is none if a species has another form among the waters.", "free_energies": "All methods share the terms for nuclear motion: a rigid rotor with B3LYP-D4's unscaled harmonic vibrations, from differences of its forces, with Grimme's free-rotor entropy for modes under about 100 cm⁻¹. Small imaginary wavenumbers, which waters' nearly free turns often give, count as real. The terms include the spin's multiplicity and the symmetry number, which for a complex and its clusters is that of its donors on the nearest ideal polyhedron, halved if it's chiral and its ligand isn't. A linear complex has the whole molecule's, if that is larger. Other forms, conformers and orbital degeneracy aren't counted. Solutes are at 1 mol/L, and water is the pure liquid.", "energies": "Final energies are single points by PySCF, in the def2-TZVPD basis with density fitting, in SMD's continuum of water at 25 °C, with SMD18's radii for Br and I and at least 2 Å for each metal. Elements past Kr have def2's scalar-relativistic core potentials, and there is no other relativity, no spin–orbit coupling and no counterpoise correction. The second continuum is C-PCM, with 1.2 times the van der Waals radii (1.32 Å for H, and at least 2.4 Å for metals) and no surface tensions. The values in a vacuum are on the same structures. There most ions with two or more negative charges don't bind their last electrons, which only the basis holds in. Open shells are unrestricted. Several fillings of the centre's open shell were tried where its levels lie close.", "water": "With outer waters, a water molecule's chemical potential is the step from (H₂O)₁₂ to (H₂O)₁₃, by the means of about 16 searches of each. Without them, it's that of one molecule in the continuum, at 55.34 mol/L.", "properties": "Charges, spins and Wiberg's bond orders are of ωB97M-V's orbitals in SMD, in intrinsic atomic orbitals that are built on the free atoms' Hartree–Fock orbitals. The frontier levels are that calculation's too, where the lowest empty one is often a diffuse state, and the dipole is about the centre of mass.", "tests": "Of 464 species that were searched again with twice the starts, 13 came out over 14 kJ/mol lower with outer waters, which is 2.5 powers of ten in a constant, and 13 as much higher. The largest fall was 25 kJ/mol. Of 925 searches of outer waters on ions that had several, 1 ended over 25 kJ/mol above their middle one, or the lower of two. Such a stray is left out, but wouldn't be noticed in a complex with a ligand, which nearly always has only one. In 189 reactions with no outer waters, ωB97M-V/def2-QZVPPD was 2.9 kJ/mol from the main method on average (4.2% of their free energies' mean size). In 189 reactions with no outer waters, ωB97M-V by Psi4 was 0.9 kJ/mol from the main method on average (1.3% of their free energies' mean size).", "runs": "The runs below include those on rival forms, whose warnings needn't apply to the forms that are used."}, "results": [{"model": "with 12 outer waters", "equation": "[Fe(H₂O)₆]²⁺ + NH₂OH ⇌ [Fe(NH₂OH)(H₂O)₅]²⁺ + H₂O", "known_error": "Against 553 binding constants that were measured, or follow from measured constants, ωB97M-V's values with 12 outer waters were 2.5 powers of ten off on average (50% of their mean size), with a mean error of +1.8. The other methods' average misses were: PBE0-D3(BJ) 3.3, r²SCAN-D4 2.9, CCSD(T) 2.5 (on 131). Between like-charged cases that differ only in the ion or the ligand, the 2741 changes were off by 67% of their measured mean size, and 92% of the 1754 of a power of ten or more had the right sign. Within one oxidation state, the 2708 changes were off by 67% of their measured mean size, and 92% of the 1736 of a power of ten or more had the right sign. The check of ωB97M-V, whose marks were 2 powers of ten, 50% and 85%, was missed. For the 270 with a ligand that we class, like this one, as binding by one donor, the mean error was +0.3, with a standard deviation of 1.9. For the 78 with this case's charges, the mean error was +2.4, with a standard deviation of 1.8. For the 8 with this ion, the mean error was +4.6, with a standard deviation of 3.8. Too few have this ligand to give an error for those.", "scatter": "Independent searches of one solute's outer waters scatter by about 6 kJ/mol, which here is a standard deviation of about 1.3 in the value.", "log₁₀ K of binding": {"ωB97M-V": 4.9, "PBE0-D3(BJ)": 5.6, "r²SCAN-D4": 5.8}, "agreement": "The 3 methods agree in sign, and span 0.9, or 18% of ωB97M-V's value. They share the structures and the model of the water, whose errors aren't in that spread."}, {"model": "with no outer waters", "equation": "[Fe(H₂O)₆]²⁺ + NH₂OH ⇌ [Fe(NH₂OH)(H₂O)₅]²⁺ + H₂O", "known_error": "Against 553 binding constants that were measured, or follow from measured constants, ωB97M-V's values with no outer waters were 9.3 powers of ten off on average (185% of their mean size), with a mean error of +9.3. The other methods' average misses were: PBE0-D3(BJ) 10.0, r²SCAN-D4 10.1, LC-ωPBE-D3(BJ) 10.4, CCSD(T) 9.1 (on 188). Between like-charged cases that differ only in the ion or the ligand, the 2741 changes were off by 121% of their measured mean size, and 93% of the 1754 of a power of ten or more had the right sign. Within one oxidation state, the 2708 changes were off by 120% of their measured mean size, and 93% of the 1736 of a power of ten or more had the right sign. The check of ωB97M-V, whose marks were 2 powers of ten, 50% and 85%, was missed. For the 270 with a ligand that we class, like this one, as binding by one donor, the mean error was +6.9, with a standard deviation of 5.1. For the 78 with this case's charges, the mean error was +4.3, with a standard deviation of 3.5. For the 8 with this ion, the mean error was +8.9, with a standard deviation of 8.7. Too few have this ligand to give an error for those.", "log₁₀ K of binding": {"ωB97M-V": 1.1, "PBE0-D3(BJ)": 2.0, "r²SCAN-D4": 2.5, "LC-ωPBE-D3(BJ)": 1.9}, "agreement": "The 4 methods agree in sign, and span 1.4, or 127% of ωB97M-V's value. They share the structures and the model of the water, whose errors aren't in that spread.", "in_another_continuum": {"ωB97M-V in C-PCM": 1.2}}], "free_energy's_parts_kJ_per_mol": {"ωB97M-V energy in a vacuum": -54.0, "ωB97M-V SMD solvation": 28.9, "B3LYP-D4 nuclear motion, with spin and symmetry": 18.6, "total with no outer waters": -6.4, "ωB97M-V change to the model with outer waters": -21.4, "total with 12 outer waters": -27.9}, "species": [{"species": "[Fe(H₂O)₆]²⁺", "spin": "quintet", "spins_tried": ["quintet"], "ωB97M-V_⟨S²⟩": 6.005, "coordination_number": 6, "shape": "octahedral", "bonds_to_the_centre": [{"donor": "H₂O", "B3LYP-D4_lengths_Å": [2.141, 2.148, 2.154, 2.154, 2.155, 2.157], "ωB97M-V_bond_orders": [0.17, 0.17, 0.16, 0.16, 0.16, 0.16]}], "ωB97M-V_charges_e": {"Fe": 1.45, "H₂O, on average": 0.09}, "ωB97M-V_spin_on_the_centre": 3.8, "most_positive_proton": {"on": "O", "ωB97M-V_charge_e": 0.437, "B3LYP-D4_bond_length_Å": 0.971}, "ωB97M-V_levels_eV": {"highest filled": -8.986, "lowest empty": 0.289}, "ωB97M-V_dipole_D": 6.34, "ωB97M-V_SMD_solvation_energy_kJ_per_mol": -913.9, "B3LYP-D4_zero_point_energy_kJ_per_mol": 380.4, "symmetry_number": 24, "searched": {"relaxations by the learned potential": 264, "constitutions ranked by DFT": 10, "forms that DFT began to relax": 6}, "other_forms": [{"form": "[Fe(H₂O)₅]²⁺", "spin": "quintet", "shape": "trigonal bipyramidal", "donors": {"H₂O": 5}, "free_energy_above_it_with_no_outer_waters_kJ_per_mol": {"ωB97M-V": 20.1, "PBE0-D3(BJ)": 16.0, "r²SCAN-D4": 21.0, "LC-ωPBE-D3(BJ)": 14.2}}], "its_clusters_with_outer_waters": [{"hydrogen_bonds_given_to_the_outer_waters": 12, "hydrogen_bonds_taken_from_them": 2, "ωB97M-V_charge_on_them_e": 0.67, "B3LYP-D4_bonds_to_the_centre_Å": {"H₂O": [2.131, 2.146, 2.166, 2.175, 2.197, 2.209]}, "ωB97M-V_chemical_potential_less_that_with_no_outer_waters_kJ_per_mol": -25.3}, {"hydrogen_bonds_given_to_the_outer_waters": 11, "hydrogen_bonds_taken_from_them": 3, "ωB97M-V_charge_on_them_e": 0.6, "B3LYP-D4_bonds_to_the_centre_Å": {"H₂O": [2.154, 2.155, 2.157, 2.172, 2.178, 2.193]}, "ωB97M-V_chemical_potential_less_that_with_no_outer_waters_kJ_per_mol": -16.6}, {"hydrogen_bonds_given_to_the_outer_waters": 12, "hydrogen_bonds_taken_from_them": 3, "ωB97M-V_charge_on_them_e": 0.61, "B3LYP-D4_bonds_to_the_centre_Å": {"H₂O": [2.089, 2.152, 2.157, 2.18, 2.237, 2.241]}, "ωB97M-V_chemical_potential_less_that_with_no_outer_waters_kJ_per_mol": -15.1}]}, {"species": "NH₂OH", "spin": "singlet", "the_ligands'_movable_protons_are_on": {"O on N": 1}, "most_positive_proton": {"on": "O", "ωB97M-V_charge_e": 0.421, "B3LYP-D4_bond_length_Å": 0.969}, "ωB97M-V_most_negative_donor's_charge_e": -0.55, "ωB97M-V_levels_eV": {"highest filled": -10.035, "lowest empty": 1.509}, "ωB97M-V_dipole_D": 0.78, "ωB97M-V_SMD_solvation_energy_kJ_per_mol": -21.9, "B3LYP-D4_zero_point_energy_kJ_per_mol": 104.1, "symmetry_number": 1, "searched": {"relaxations by the learned potential": 132, "constitutions ranked by DFT": 2, "forms that DFT began to relax": 3}, "its_clusters_with_outer_waters": [{"hydrogen_bonds_given_to_the_outer_waters": 2, "hydrogen_bonds_taken_from_them": 2, "ωB97M-V_charge_on_them_e": -0.06, "ωB97M-V_chemical_potential_less_that_with_no_outer_waters_kJ_per_mol": 6.5}, {"hydrogen_bonds_given_to_the_outer_waters": 2, "hydrogen_bonds_taken_from_them": 2, "ωB97M-V_charge_on_them_e": -0.05, "ωB97M-V_chemical_potential_less_that_with_no_outer_waters_kJ_per_mol": 9.8}, {"hydrogen_bonds_given_to_the_outer_waters": 1, "hydrogen_bonds_taken_from_them": 2, "ωB97M-V_charge_on_them_e": -0.06, "ωB97M-V_chemical_potential_less_that_with_no_outer_waters_kJ_per_mol": 15.2}]}, {"species": "[Fe(NH₂OH)(H₂O)₅]²⁺", "spin": "quintet", "spins_tried": ["quintet"], "ωB97M-V_⟨S²⟩": 6.006, "coordination_number": 6, "shape": "octahedral", "opposite_each_other": ["H₂O and H₂O", "H₂O and H₂O", "H₂O and O on N of NH₂OH"], "bonds_to_the_centre": [{"donor": "O on N of NH₂OH", "B3LYP-D4_lengths_Å": [2.026], "ωB97M-V_bond_orders": [0.28]}, {"donor": "H₂O", "B3LYP-D4_lengths_Å": [2.167, 2.168, 2.187, 2.19, 2.208], "ωB97M-V_bond_orders": [0.15, 0.15, 0.15, 0.14, 0.14]}], "ωB97M-V_charges_e": {"Fe": 1.42, "NH₂OH": 0.13, "H₂O, on average": 0.09}, "ωB97M-V_spin_on_the_centre": 3.78, "the_ligands'_movable_protons_are_on": {"amine N": 1}, "most_positive_proton": {"on": "O", "ωB97M-V_charge_e": 0.436, "B3LYP-D4_bond_length_Å": 0.971}, "ωB97M-V_levels_eV": {"highest filled": -8.766, "lowest empty": 0.371}, "ωB97M-V_dipole_D": 5.25, "ωB97M-V_SMD_solvation_energy_kJ_per_mol": -876.1, "B3LYP-D4_zero_point_energy_kJ_per_mol": 432.9, "symmetry_number": 4, "searched": {"relaxations by the learned potential": 528, "constitutions ranked by DFT": 58, "forms that DFT began to relax": 10}, "other_forms": [{"form": "[Fe(NH₂OH)(H₂O)₅]²⁺", "spin": "quintet", "shape": "octahedral", "donors": {"O on NH of NH₂OH": 1, "H₂O": 5}, "the_ligands'_movable_protons_are_on": {"O on N, bound to the centre": 1}, "free_energy_above_it_with_no_outer_waters_kJ_per_mol": {"ωB97M-V": 18.8, "PBE0-D3(BJ)": 20.3, "r²SCAN-D4": 23.2, "LC-ωPBE-D3(BJ)": 21.1}}, {"form": "[Fe(NH₂OH)(H₂O)₄]²⁺", "spin": "quintet", "shape": "trigonal bipyramidal", "donors": {"O on N of NH₂OH": 1, "H₂O": 4}, "the_ligands'_movable_protons_are_on": {"amine N": 1}, "free_energy_above_it_with_no_outer_waters_kJ_per_mol": {"ωB97M-V": 13.0, "PBE0-D3(BJ)": 9.0, "r²SCAN-D4": 11.8, "LC-ωPBE-D3(BJ)": 7.2}}], "B3LYP-D4_harmonic_wavenumbers_cm⁻¹": "15i 59 78 84 91 94 96 120 125 128 135 138 147 164 181 221 235 262 287 290 292 318 334 339 357 366 377 387 475 503 517 521 545 1057 1189 1206 1521 1572 1576 1579 1582 1584 1585 1598 3278 3401 3447 3752 3752 3756 3757 3757 3828 3828 3831 3832 3832", "B3LYP-D4_atoms_Å": "Fe 0.000 0.000 0.000; N -0.142 2.629 1.360; O 0.006 2.022 0.122; H -0.922 3.305 1.349; H -0.339 1.920 2.094; O -0.017 -2.166 -0.042; O -2.112 -0.213 -0.526; O -0.506 -0.055 2.149; O 2.114 -0.263 0.506; O 0.494 0.099 -2.109; H 0.712 3.142 1.629; H 0.837 -2.593 -0.219; H -0.648 -2.577 -0.655; H -2.396 0.211 -1.352; H -2.759 0.067 0.141; H -1.388 -0.377 2.397; H 0.114 -0.491 2.756; H 2.752 0.190 -0.069; H 2.371 -0.023 1.411; H -0.138 0.538 -2.701; H 1.365 0.453 -2.351", "its_clusters_with_outer_waters": [{"hydrogen_bonds_given_to_the_outer_waters": 12, "hydrogen_bonds_taken_from_them": 3, "ωB97M-V_charge_on_them_e": 0.51, "B3LYP-D4_bonds_to_the_centre_Å": {"O on N of NH₂OH": [2.105], "H₂O": [2.136, 2.157, 2.181, 2.188, 2.205]}, "ωB97M-V_chemical_potential_less_that_with_no_outer_waters_kJ_per_mol": -39.0}], "the_first_cluster's_B3LYP-D4_atoms_Å": "Fe 0.000 0.000 0.000; N -0.379 2.232 1.996; O -0.104 2.002 0.644; H -1.257 2.782 2.089; H -0.518 1.315 2.458; O 0.215 -2.074 -0.464; O -2.104 -0.050 -0.657; O -0.757 -0.508 1.982; O 2.141 -0.083 0.447; O 0.515 0.599 -2.007; H 0.418 2.730 2.445; H 0.610 -2.578 0.296; H -0.649 -2.500 -0.677; H -2.229 0.593 -1.393; H -2.688 0.224 0.096; H -1.711 -0.505 2.174; H -0.243 -0.926 2.714; H 2.612 0.506 -0.181; H 2.416 0.201 1.351; H -0.194 1.133 -2.427; H 1.362 1.097 -2.057; O 1.143 -1.400 3.643; H 1.747 -0.624 3.543; H 1.099 -1.597 4.590; O 1.906 3.689 0.010; H 1.157 3.056 0.181; H 1.472 4.473 -0.389; O -1.867 1.820 -2.664; H -1.858 2.648 -2.119; H -2.365 2.016 -3.471; O -1.613 3.723 -0.777; H -1.034 4.499 -0.939; H -1.028 3.078 -0.296; O -3.406 0.604 1.620; H -4.342 0.371 1.710; H -3.372 1.589 1.659; O -2.376 -2.753 -1.062; H -2.454 -1.770 -1.029; H -2.546 -2.994 -1.986; O 2.958 1.730 -1.518; H 2.724 2.575 -1.055; H 3.761 1.900 -2.031; O 2.787 0.703 2.995; H 3.722 0.603 3.232; H 2.614 1.677 2.983; O -2.988 3.344 1.582; H -3.509 4.051 1.991; H -2.691 3.681 0.705; O 1.316 -3.341 1.668; H 2.242 -3.578 1.510; H 1.338 -2.691 2.409; O 2.158 3.350 2.724; H 2.252 3.670 1.795; H 2.418 4.083 3.302; O 0.333 5.741 -1.125; H 0.233 6.571 -0.633; H 0.534 6.012 -2.035"}], "run_times": ["a search by a learned potential (OrbMol-v2, with a cheap continuum), with single points by B3LYP-D4 in C-PCM water in PySCF, 4 runs (3 to 24 atoms): 18 to 425 s each on 8 vCPUs (AMD EPYC).", "relaxation of the likeliest forms by B3LYP-D4 in C-PCM water, in PySCF, 4 runs (19 to 24 atoms): 253 to 2,000 s each on 8 vCPUs (AMD EPYC).", "a search by a learned potential (OrbMol-v2, with a cheap continuum), with single points and forces by B3LYP-D4 in C-PCM water in PySCF, 3 runs (22 to 24 atoms): 222 to 822 s each on 8 vCPUs (AMD EPYC, Intel Xeon).", "relaxation of the likeliest forms by B3LYP-D4 in C-PCM water, in PySCF, 2 runs (3 to 5 atoms): 17 to 33 s each on 4 vCPUs (AMD EPYC).", "vibrations by B3LYP-D4 in C-PCM water, in PySCF, 2 runs (3 to 5 atoms): 5 to 11 s each on 4 vCPUs (AMD EPYC).", "def2-TZVPD single points in PySCF, in four functionals in SMD water, and in ωB97M-V also in C-PCM and a vacuum, 13 runs (3 to 21 atoms): 11 to 627 s each on 4 vCPUs (AMD EPYC).", "vibrations by B3LYP-D4 in C-PCM water, in PySCF, 6 runs (16 to 21 atoms): 232 to 740 s each on 16 vCPUs (AMD EPYC, Intel Xeon).", "a search of outer waters by a learned potential (OrbMol-v2, with a cheap continuum), 7 runs (41 to 57 atoms): 557 to 1,347 s each on 32 vCPUs (AMD EPYC, Intel Xeon).", "relaxation with outer waters by B3LYP-D4 in C-PCM water, in PySCF, 7 runs (41 to 57 atoms): 406 to 2,263 s each on 16 vCPUs (AMD EPYC, Intel Xeon).", "vibrations with outer waters by B3LYP-D4 in C-PCM water, in PySCF, 16 runs (41 to 57 atoms): 809 to 2,012 s each on 32 vCPUs (AMD EPYC, Intel Xeon).", "def2-TZVPD single points in PySCF, in three functionals in SMD water, 3 runs (55 atoms): 1,197 to 1,349 s each on 16 vCPUs (AMD EPYC, Intel Xeon).", "def2-TZVPD single points in PySCF, in three functionals in SMD water, 3 runs (41 atoms): 702 to 901 s each on 8 vCPUs (AMD EPYC, Intel Xeon).", "def2-TZVPD single points in PySCF, in three functionals in SMD water (57 atoms): 1,639 s on 32 vCPUs (AMD EPYC)."]}